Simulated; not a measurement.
{"formula": "CaAgSb", "space_group": "P6_3mc", "property": "surface energy and band edges", "of": {"face": "(1 0 -1 1)", "terminations": ["half a plane of Ca, with Ag at 0.09 Å beneath it as cut", "half a plane of Ca, with Ag at 0.51 Å beneath it as cut"]}, "method": {"name": "r²SCAN+rVV10 on a slab", "program": "dft"}, "notes": ["The cut leaves half of one plane on each side, and a face that ends in a whole plane can have very different values.", "The slab's two sides differ, so its energy and stress are their means, and any pair of numbers is in the order of the terminations.", "The slab is bare and stoichiometric. A learned potential (PET-OMat) chose its cut.", "The values leave out spin–orbit coupling.", "The remaining notes are on the crystal's structure and ground state.", "With spin–orbit coupling a gap in r²SCAN+rVV10 is usually too narrow, so it needn't be nearer the real one than the gap without."], "caution": "Some of these results are doubtful; see the notes after them.", "values": {"mean_surface_energy_J_per_m2": null, "ionisation_energy_eV": null, "electron_affinity_eV": null}, "structure": {"cell": {"a": 4.718, "c": 7.642}, "sites": [["Ca", "2a", 0, 0, 0], ["Ag", "2b", "1/3", "2/3", 0.1928], ["Sb", "2b", "1/3", "2/3", 0.7847]], "relaxed_in": "r²SCAN+rVV10", "starting_structure": "a calculated one from the Open Quantum Materials Database", "slab": {"atoms": 72, "thickness_A": 21.6, "surface_cell": {"a": 8.98, "b": 9.44, "gamma": 105.2}}}, "ground_state": {"method": "r²SCAN+rVV10", "program": "dft", "energy_above_hull_meV_per_atom": 6, "magnetic_order": "none"}, "notes_on_the_results": {"notes": ["As cut, the slab seems to have an electric field inside, from a polar cut or from charge that passes between its sides, and it wasn't relaxed. Another termination of this face needn't have one. Such a field tilts a slab's levels, and makes its energy depend on its thickness. So its figures are unreliable, and none is given as a value.", "The cut breaks 12.2 Ca–Sb (3.18 to 3.49 Å) and 7.3 Ag–Sb (2.81 to 3.12 Å) bonds per nm², besides 17.1 Ca–Ag (3.10 to 3.60 Å) and 2.4 Ca–Ca (3.82 Å) contacts, for the two new faces together.", "The remaining notes are on the crystal's structure and ground state.", "The crystal lies 6 meV per atom above another structure of this formula, one built by analogy with a form of CaAgAs, in space group P-62m.", "In r²SCAN+rVV10, a gap as narrow as this crystal's is often half the real one, or less."], "on_the_method": {"known_error": "None applies, since it gives no value."}}, "run_times": {"this_property": ["The learned potential PET-OMat, first guess at the structure, which DFT may not use (6 atoms): 9 s on 4 vCPUs (AMD EPYC).", "The learned potential PET-OMat, screening and relaxations of candidate slabs, 5 runs (at most 128 atoms): from 44 s (1 face) to 3.4 min (12 faces) on 16 vCPUs, summing to 7.0 min.", "r²SCAN+rVV10 single point, 22 runs: from 15 s (18 atoms, 144 k-points, cell with vacuum) to 9.9 min (84 atoms, 30 k-points, cell with vacuum) on 16 vCPUs, summing to 37 min.", "r²SCAN+rVV10 single point, 15 runs: from 4 s (6 atoms, 180 k-points) to 98 s (6 atoms, 1,512 k-points) on 4 vCPUs (AMD EPYC), summing to 6.7 min.", "r²SCAN+rVV10 relaxation in a fixed cell, 9 runs (cell with vacuum): from 22 s (24 atoms, 15 k-points, 6 steps) to 3.4 min (84 atoms, 16 k-points, 2 steps) on 16 vCPUs, summing to 10 min.", "r²SCAN+rVV10 single point with band energies, 4 runs (cell with vacuum): from 60 s (36 atoms, 24 k-points, bands at 22 k-points) to 6.2 min (84 atoms, 30 k-points, bands at 14 k-points) on 16 vCPUs, summing to 12 min.", "r²SCAN+rVV10 single point with band energies (6 atoms, 144 k-points, bands at 1 k-point): 5 s on 4 vCPUs (AMD EPYC).", "HSE06 single point (6 atoms, 144 k-points): 18 s on 16 vCPUs (AMD EPYC).", "HSE06 single point, 3 runs (cell with vacuum): from 48 s (30 atoms, 6 k-points) to 63 s (24 atoms, 12 k-points) on 16 vCPUs (AMD EPYC), summing to 2.8 min.", "Together these used 19 vCPU-hours.", "These runs were for 9 cuts of its faces together."]}}